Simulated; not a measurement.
{"formula": "SrNi4As2", "space_group": "Cmmm", "property": "magnetic ground state among collinear orders", "method": {"name": "r²SCAN", "program": "dft", "known_error": "On metals of V to Ni other than oxides and halides in our tests, it told rightly whether a magnet has a net moment or is an antiferromagnet in 82 of 96, made strong magnets' net moments 14% too large on average, and gave moments to 13 of 22 that have no magnetic order. Its competing phases and elements may have used any of our builds. Put on one zero, their energies agreed within 0.13 meV per atom in nine of ten, but about one magnetic run in fifty ended in another state."}, "notes": ["The moments are spins alone, and a site's is that within a sphere whose radius is about 0.4 of its atom's shortest bond.", "A label such as Ni1 counts that element's sites, in the structure's order.", "Moments that are too large can reverse the polarisation's sign, as they do in iron.", "This is the lowest state found from seven collinear starts.", "In our tests r²SCAN made most magnetic metals' net moments too large, a few by over half. A weak moment can be several times too large, and even a large one may not be real."], "caution": "Some of these results are doubtful; see the notes after them.", "structure": {"cell": {"a": 3.977, "b": 14.281, "c": 3.957}, "sites": [["Sr", "2a", 0, 0, 0], ["Ni", "4i", 0, 0.3016, 0], ["Ni", "4j", 0, 0.1971, 0.5], ["As", "4j", 0, 0.3826, 0.5]], "relaxed_in": "r²SCAN", "starting_structure": "a calculated one from the Alexandria database"}, "values": {"magnetic_order": "ferromagnetic", "kind_of_order_is_decided_in_this_method": true, "net_moment_μB_per_formula_unit": 0.54, "magnetisation_T": 0.056, "site_moments_μB": {"Ni1": 0.18, "Ni2": 0.08}, "spin_polarisation_at_fermi_level_percent": -27}, "ground_state": {"method": "r²SCAN", "program": "dft", "energy_above_hull_meV_per_atom": 80}, "notes_on_the_results": {"notes": ["The polarisation is averaged over about 0.1 eV, and is negative since it favours the minority spin.", "Another structure of this formula, one from Alexandria in space group R-3m, lies 37 meV per atom below the crystal.", "DFT often gives a metal weak moments that the real one lacks, so this one's may not be real."]}}